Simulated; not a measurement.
{"formula": "Mn3V2O8", "space_group": "Cmce", "property": "thermal expansion", "method": {"name": "the quasi-harmonic approximation to first order (Grüneisen's relation), by finite displacements in r²SCAN+U", "program": "The DFT code for the forces and stresses, with our own scripts for the phonons and their sums", "known_error": "In our test of r²SCAN on 31 insulators without moments, mostly simple and all bonded in three dimensions, the mean coefficient near 300 K was typically 9% from the measured one, and nine in ten were within 20%, while the seven whose axes were compared, all uniaxial, were typically 1 × 10⁻⁶/K off along an axis and 4 at worst, which a crystal that expands more may exceed."}, "notes": ["The phonons are frozen waves at 2 special wavevectors, in supercells of up to 52 atoms, with the crystal pulled and pushed by up to 0.8%.", "The modes and the stiffness are kept as at 0 K, so above 300 K a real crystal's coefficient usually rises further than these do.", "The full quasi-harmonic approximation, which lets the crystal soften as it swells and here, as a simplification, takes each frequency as a straight line in the strain, tends to overshoot in insulators.", "The listed modes are at the volume of 0 K, and their Grüneisen parameters are for pressure from all sides. A single mode's is less sure than a group's, above all at a low frequency.", "Left out are defects, melting and other changes of phase, and any anharmonicity beyond the modes' shift with strain.", "The spins are held in their order of 0 K at every temperature, so the change of volume as that order is lost, as in Invar, is left out too, as is their heat capacity.", "Heat's excitation of an ion's low-lying d or f levels isn't calculated, so where such levels are unequally filled the axes can be far off.", "A mean coefficient is over the directions, and at one temperature unless a range is named. The bulk moduli are Reuss's bound. Those at 0 and 300 K are the static lattice's at those temperatures' volumes, so they have only the softening that comes from swelling. The modes are grouped by frequency, and their Grüneisen parameters are weighted by heat capacity. Those, the thermal pressures and any compliances are at the volume of 0 K with zero-point motion, and the mean coefficient is the thermal pressure over three times the modulus there.", "Wavevectors q are in the reciprocal axes of the conventional cell.", "The remaining notes are on the crystal's structure and ground state.", "A non-collinear magnetic order, of which none was calculated, may be lower.", "In our tests on oxides of divalent Mn or Ni, the gap in r²SCAN with a U was mostly too narrow, by up to 1.8 eV.", "r²SCAN+U can choose the wrong magnetic order, or give one to a crystal that really has none."], "caution": "Some of these results are doubtful; see the notes after them.", "values": {"mean_linear_expansion_at_300_K_1e-6_per_K": 8.2, "expansion_by_axis_at_300_K_1e-6_per_K": {"a": 16.0, "b": 4.7, "c": 4.0}, "thermal_pressure_by_axis_at_300_K_MPa_per_K": {"a": 3.3, "b": 2.4, "c": 2.3}, "compliances_at_0_K_per_TPa": {"S11": 8.07, "S22": 6.97, "S33": 7.93, "S12": -1.83, "S13": -2.62, "S23": -2.5}, "mean_linear_expansion_by_temperature_1e-6_per_K": {"100 K": 3.8, "200 K": 6.9, "300 K": 8.2, "400 K": 8.8, "500 K": 9.2, "700 K": 9.5, "1000 K": 9.7, "1300 K": null}, "mean_linear_expansion_from_300_to_1000_K_1e-6_per_K": 9.3, "fully_quasi_harmonic_expansion_at_300_K_1e-6_per_K": 8.5, "mean_gruneisen_parameter_at_300_K": 1.03, "mean_frequency_by_third_of_the_modes_cm-1": {"lowest": 149, "middle": 300, "highest": 637}, "gruneisen_parameter_by_third_of_the_modes": {"lowest": 1.1, "middle": 1.2, "highest": 0.7}, "part_of_mean_expansion_by_third_of_the_modes_1e-6_per_K": {"lowest": 3.5, "middle": 3.5, "highest": 1.1}, "thermal_pressure_at_300_K_MPa_per_K": 2.7, "zero_point_swelling_percent_of_volume": 0.65, "volume_at_300_K_Å3_per_atom": 12.03, "density_at_300_K_g_per_cm3": 4.19, "static_bulk_modulus_GPa": 112, "bulk_modulus_at_0_K_GPa": 110, "bulk_modulus_at_300_K_GPa": 109, "heat_capacity_at_constant_pressure_at_300_K_J_per_K_mol_atoms": 19.2, "specific_heat_at_300_K_J_per_g_K": 0.633, "calculated_wavevectors": [{"at": "q = (0, 0, 1/2)", "percent_of_zone": 50.0, "modes_as_cm-1_and_gruneisen_parameter": [[62, -0.4], [62, -0.4], [67, 0.2], [67, 0.2], [107, 0.6], [107, 0.6], [117, 1.1], [117, 1.1], [119, 1.4], [119, 1.4], [129, 1.5], [129, 1.5], [147, 1.5], [147, 1.5], [162, 0.7], [162, 0.7], [165, 1.5], [165, 1.5], [177, 0.47], [177, 0.47], [198, 2.45], [198, 2.45], [206, 0.17], [206, 0.17], [236, 0.98], [236, 0.98], [239, 1.18], [239, 1.18], [241, 1.69], [241, 1.69], [261, 1.65], [261, 1.65], [264, 1.02], [264, 1.02], [283, 1.19], [283, 1.19], [283, 1.76], [283, 1.76], [290, 2.04], [290, 2.04], [296, 2.4], [296, 2.4], [318, 0.11], [318, 0.11], [345, 0.51], [345, 0.51], [345, 0.65], [345, 0.65], [349, 0.72], [349, 0.72], [387, 0.97], [387, 0.97], [396, 0.75], [396, 0.75], [407, 0.82], [407, 0.82], [422, 0.53], [422, 0.53], [424, 0.54], [424, 0.54], [444, 0.9], [444, 0.9], [661, 0.92], [661, 0.92], [699, 0.76], [699, 0.76], [776, 0.37], [776, 0.37], [791, 0.3], [791, 0.3], [796, 0.69], [796, 0.69], [800, 0.56], [800, 0.56], [817, 0.24], [817, 0.24], [868, 0.27], [868, 0.27]]}, {"at": "q = (1/2, 1/2, 1/2)", "percent_of_zone": 50.0, "modes_as_cm-1_and_gruneisen_parameter": [[92, 0.6], [92, 0.6], [102, 0.8], [102, 0.8], [115, 1.3], [115, 1.3], [115, 1.6], [115, 1.6], [131, 1.4], [131, 1.4], [142, 1.7], [142, 1.7], [160, 1.3], [160, 1.3], [167, 1.1], [167, 1.1], [168, 1.6], [168, 1.6], [178, 1.01], [178, 1.01], [203, 0.76], [203, 0.76], [207, 0.55], [207, 0.55], [222, 1.43], [222, 1.43], [223, 1.46], [223, 1.46], [241, 1.55], [241, 1.55], [257, 1.95], [257, 1.95], [264, 1.8], [264, 1.8], [268, 1.72], [268, 1.72], [288, 1.59], [288, 1.59], [298, 1.5], [298, 1.5], [298, 1.08], [298, 1.08], [322, 0.13], [322, 0.13], [341, 0.48], [341, 0.48], [347, 0.55], [347, 0.55], [367, 0.9], [367, 0.9], [379, 0.78], [379, 0.78], [391, 0.82], [391, 0.82], [408, 0.77], [408, 0.77], [420, 0.65], [420, 0.65], [431, 0.78], [431, 0.78], [439, 0.74], [439, 0.74], [659, 0.9], [659, 0.9], [664, 0.88], [664, 0.88], [777, 0.49], [777, 0.49], [777, 0.64], [777, 0.64], [805, 0.3], [805, 0.3], [810, 0.18], [810, 0.18], [824, 0.59], [824, 0.59], [866, 0.25], [866, 0.25]]}]}, "measured": ["Measured: bulk modulus 116 GPa (high-pressure XRD to 12 GPa).", "Measured: bulk modulus 106 GPa (high-pressure X-ray diffraction to 12 GPa).", "Measured: volume 11.96 Å³/atom (153 K, diffraction).", "Measured: volume 11.99 Å³/atom (diffraction)."], "structure": {"cell": {"a": 6.223, "b": 11.736, "c": 8.473}, "sites": [["Mn", "4a", 0, 0, 0], ["Mn", "8e", 0.25, 0.1365, 0.25], ["V", "8f", 0, 0.121, 0.6188], ["O", "8f", 0, 0.0018, 0.7499], ["O", "8f", 0, 0.2466, 0.7235], ["O", "16g", 0.2239, 0.1173, 0.5027]], "relaxed_in": "r²SCAN+U (U = 1.7 eV on Mn and 1 eV on V)", "starting_structure": "a measured one from the Crystallography Open Database"}, "ground_state": {"method": "r²SCAN+U", "program": "dft", "energy_above_hull_meV_per_atom": 0, "magnetic_order": "ferrimagnetic", "kind_of_order_is_decided_in_this_method": false}, "notes_on_the_results": {"notes": ["As a check, a set that samples the zone more coarsely (one special wavevector, in a supercell of 52 atoms) gives a mean coefficient of 8.8 × 10⁻⁶/K and a mean Grüneisen parameter of 1.10, both at 300 K. Along an axis the two sets' coefficients differ by up to 2.0 × 10⁻⁶/K. Both sets were chosen by the learned potential PET-OMat, which gives 8.7 × 10⁻⁶/K for the mean coefficient at 300 K, on a structure that the potential relaxed and DFT didn't.", "By 1300 K its length along an axis has changed by over 1.7%, beyond which this first-order theory isn't trusted. At face value, and if the crystal stays solid, its mean coefficient is 9.8 × 10⁻⁶/K at 1300 K, which isn't counted as a result.", "In the coarser set of wavevectors, the Grüneisen parameters of the groups of modes differ by up to 0.35, and their mean frequencies by up to 1%.", "Modes with a negative Grüneisen parameter cancel under 1% of what the rest adds to the mean coefficient. In the coarser set that share is 1%.", "In DFT the crystal has no imaginary mode at the wavevectors that were calculated for these numbers, near the volume that zero-point motion gives it. It is stable throughout the zone in the learned potential PET-OMat, on a structure that the potential relaxed and DFT didn't.", "A separate calculation of its harmonic spectrum, by frozen waves, found no imaginary mode at its own wavevectors.", "The remaining notes are on the crystal's structure and ground state.", "The magnetic order is undecided, since the lowest states are too close to rank with confidence.", "The gap depends on the order: in r²SCAN+U and on the same k-points, another state, with opposed spins and no net moment, has a gap that is 0.27 eV wider."]}, "run_times": {"this_property": ["The learned potential PET-OMat, relaxation, and quasi-harmonic phonons in supercells (26-atom unit cell): 8.1 min on 4 vCPUs (AMD EPYC).", "r²SCAN+U single point, 25 runs (26 atoms, 90 k-points, spin-polarised): 28 s to 1.7 min each on 4 vCPUs, summing to 23 min.", "r²SCAN+U single point, 287 runs (spin-polarised): from 10 s (26 atoms, 90 k-points) to 4.2 min (52 atoms, 40 k-points) on 16 vCPUs, summing to 10 h.", "Together these used 161 vCPU-hours."]}}